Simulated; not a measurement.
{"formula": "Ba2Sr3Sb4", "space_group": "P2_1/c", "property": "Mössbauer parameters", "of": {"nucleus": "121Sb"}, "method": {"name": "r²SCAN+rVV10", "program": "dft", "known_error": "In our tests its isomer shifts missed 16 measured ones by 0.5 mm/s on average, and its quadrupole couplings missed 83 measured ones of various elements, three of them Sb's, by 10% in the median."}, "notes": ["The parameters are for atoms at rest. Velocities are for the γ ray of 37.13 keV. The coupling is eQVzz, for the ground level's tabulated quadrupole moment Q of −543 mb (Stone, IAEA, INDC(NDS)-0833, 2021). A site's number counts its element's sites in the structure's order.", "The isomer shift is against InSb, from the density at the nucleus by a straight line that is fitted to the measured shifts of 16 sites. In our tests that line put InSb itself at +0.47 mm/s, and not at zero. How well it ranks similar crystals hasn't been tested.", "Spin–orbit coupling is left out, which can move the gradients at and beside Sb. In our tests it moved some heavy elements' by next to nothing, and Bi's in Bi₂Se₃ by over half.", "The remaining notes are on the crystal's structure and ground state.", "Without spin–orbit coupling, a narrow gap in r²SCAN+rVV10 of a compound of Sb, Te, Hg or Tl can be too wide as well as too narrow."], "structure": {"cell": {"a": 9.361, "b": 8.828, "c": 8.778, "beta": 113.43}, "sites": [["Ba", "4e", 0.311, 0.182, 0.4521], ["Sr", "2a", 0, 0, 0], ["Sr", "4e", 0.2797, 0.6534, 0.2858], ["Sb", "4e", 0.0021, 0.1171, 0.6171], ["Sb", "4e", 0.3999, 0.5369, 0.6772]], "relaxed_in": "r²SCAN+rVV10", "starting_structure": "a guess, made by putting other elements into another crystal's structure, and relaxing or resizing it with learned potentials"}, "values": {"sites": {"Sb1": {"isomer_shift_mm_per_s": 0.69, "quadrupole_coupling_mm_per_s": -20.05, "Vzz_1e21_V_per_m2": 45.7, "asymmetry": 0.14, "Vzz_axis": "towards a neighbouring Sb"}, "Sb2": {"isomer_shift_mm_per_s": 1.32, "quadrupole_coupling_mm_per_s": -2.19, "Vzz_1e21_V_per_m2": 4.99, "asymmetry": 0.64, "Vzz_axis": "at 83° to its shortest bond (to Sr)"}}, "mean_isomer_shift_mm_per_s": 1.01}, "ground_state": {"method": "r²SCAN+rVV10", "program": "dft", "energy_above_hull_meV_per_atom": 0, "magnetic_order": "none"}, "notes_on_the_results": {"notes": ["By Löwdin's projections, Sb1's valence shell holds 1.53 s and 3.78 p electrons, of which the p orbital along the axis of Vzz holds 0.93 electrons, and the two across it 1.43 each on average; Sb2's valence shell holds 1.48 s and 4.00 p electrons, of which the p orbital along the axis of Vzz holds 1.32 electrons, and the two across it 1.34 each on average. These counts move charge from anions to cations, so they compare only between sites with like neighbours, and to about 0.03 electron. In our tests such counts followed large changes of a gradient, but not always those of about 10%. In a few test crystals an s electron was worth about −19 mm/s of shift, and a p electron +1."]}, "run_times": {"this_property": ["r²SCAN+rVV10 single point with electric field gradients (18 atoms, 72 k-points): 18 s on 16 vCPUs (AMD EPYC).", "r²SCAN+rVV10 single point (18 atoms, 72 k-points): 25 s on 16 vCPUs (AMD EPYC).", "Together these used 11 vCPU-minutes."]}}